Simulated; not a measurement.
{"formula": "Eu3NpO7", "space_group": "P-1", "property": "Mössbauer parameters", "of": {"nucleus": "237Np"}, "method": {"name": "r²SCAN", "program": "dft", "known_error": "In our tests its isomer shifts missed 6 measured ones by 6 mm/s on average, of a range of 92."}, "notes": ["The parameters are for atoms at rest. They are calculated with harder PAW data than usual. Velocities are for the γ ray of 59.54 keV. The coupling is eQVzz, for the ground level's tabulated quadrupole moment Q of +3886 mb (Stone, IAEA, INDC(NDS)-0833, 2021). A site's number counts its element's sites in the structure's order.", "The isomer shift is against NpAl₂, from the density at the nucleus by a straight line that is fitted to the measured shifts of 6 sites. So few sites, of which only one is in a metal, make the known error itself unsure. The one of Np(VI) was missed by 16 mm/s when it was left out of the fit. We haven't compared this nucleus's calculated couplings with measured ones.", "Spin–orbit coupling is left out, which can move the gradients at and beside Eu and Np. In our tests it moved some heavy elements' by next to nothing, and Bi's in Bi₂Se₃ by over half.", "The gradients are those of the magnetic state, whose order, uneven filling of the orbitals or slight distortion can give a site a gradient or an asymmetry that the structure's symmetry forbids.", "The line was fitted to shifts from −57 to +35 mm/s, so one outside that range may be further off.", "The remaining notes are on the crystal's structure and ground state.", "r²SCAN can make the volume of a compound of divalent Eu 5% too small. It also binds trivalent Eu too weakly, by about 0.6 eV for each Eu atom beyond its usual error, in our test against measurement.", "A partly filled 5f shell has several states in r²SCAN, and a calculation can end in one that is up to 0.1 eV per atom above the lowest, with another gap and another ranking of the magnetic orders.", "The ground state's moments on neptunium are the spins alone, without the orbital moments that spin–orbit coupling brings. The real moments on neptunium, and their order, may be quite different, or they may vanish.", "r²SCAN can give a metal moments that are too large, or that the real one lacks, and can choose the wrong order."], "caution": "The crystal's structure or ground state is in some doubt; see the notes after the results.", "values": {"sites": {"Np1": {"isomer_shift_mm_per_s": -58, "quadrupole_coupling_mm_per_s": null}, "Np2": {"isomer_shift_mm_per_s": -60, "quadrupole_coupling_mm_per_s": null}}, "mean_isomer_shift_mm_per_s": -59}, "structure": {"cell": {"a": 6.592, "b": 6.651, "c": 7.978, "alpha": 89.69, "beta": 72.7, "gamma": 81.81}, "sites": [["Eu", "2i", 0.003, 0.5389, 0.2482], ["Eu", "2i", 0.4656, 0.2772, 0.3803], ["Eu", "2i", 0.4837, 0.2626, 0.8864], ["Np", "1a", 0, 0, 0], ["Np", "1b", 0, 0, 0.5], ["O", "2i", 0.0604, 0.2842, 0.0175], ["O", "2i", 0.0669, 0.29, 0.4536], ["O", "2i", 0.0937, 0.8867, 0.2251], ["O", "2i", 0.3078, 0.9336, 0.4722], ["O", "2i", 0.3281, 0.9368, 0.8795], ["O", "2i", 0.3566, 0.4345, 0.6659], ["O", "2i", 0.3603, 0.4481, 0.1554]], "relaxed_in": "r²SCAN", "starting_structure": "a guess, made by putting other elements into another crystal's structure, and relaxing or resizing it with learned potentials"}, "ground_state": {"method": "r²SCAN", "program": "dft", "energy_above_hull_meV_per_atom": 0, "magnetic_order": "ferrimagnetic"}, "notes_on_the_results": {"notes": ["At Np1 the calculation gives a quadrupole coupling eQVzz of +107.00 mm/s, from Vzz = +54.7 at 56° to its shortest bond (to O) and η = 0.44, with Vzz in 10²¹ V/m².", "At Np2 the calculation gives a quadrupole coupling eQVzz of +97.47 mm/s, from Vzz = +49.8 at 46° to its shortest bond (to O) and η = 0.82, with Vzz in 10²¹ V/m².", "No quadrupole coupling is given as a value, since the f shell may be partly filled, and this calculation can't be relied on for which of its orbitals are filled.", "No hyperfine field is given, since at Np it usually comes mostly from the 5f electrons' orbital moment, which needs spin–orbit coupling.", "The remaining notes are on the crystal's structure and ground state.", "Its Eu has a moment of about 6 μB, which marks it as trivalent, or nearly so. The real trivalent ion has no moment in its ground state, since its orbital moment, which is left out here, cancels its spin. r²SCAN also puts its one empty majority-spin 4f level at or just above the Fermi level, which closes any real gap or makes it far too narrow.", "The ground state's Fermi level lies less than 0.1 eV above a gap of about 0.3 eV, with 2 electrons between them for every 22 atoms. r²SCAN puts europium's filled 4f states too high, which often closes a gap, and then makes its magnetic order unreliable. In that functional the crystal's electrons nearly fill whole bands, so the real one may well be a semiconductor. r²SCAN puts the filled 5f levels of neptunium too high and the empty ones too low, which can close a gap, and then makes its magnetic order unreliable. Such salts are usually insulators, so the real crystal may well have a gap."]}, "run_times": {"this_property": ["r²SCAN single point with electric field gradients (22 atoms, 630 k-points, spin-polarised, 800 eV cutoff): 40 min on 32 vCPUs (Intel Xeon).", "r²SCAN single point with electric field gradients (22 atoms, 320 k-points, spin-polarised, 800 eV cutoff): 65 min on 16 vCPUs (Intel Xeon).", "Together these used 38 vCPU-hours."]}}